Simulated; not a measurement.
{"formula": "MgCd3Se4", "space_group": "P-43m", "property": "point defect", "of": {"defect": "Cd vacancy"}, "method": {"name": "HSE06 supercell at one k-point, with the atoms held where r²SCAN+rVV10 left them after a search in PBEsol, and corrected for its size", "program": "VASP 6.6.1, with our DFT code for the band gap and the permittivities, and pydefect 0.10.1 for the correction", "known_error": "This sort of defect wasn't checked systematically, but donors' levels deeper than 0.1 eV were 0.3 eV from measured ones on average, and anion vacancies' 0.5 eV; it binds localised holes less deeply than our study in r²SCAN, by up to 2 eV in the widest gaps."}, "notes": ["Charges from +4 to −2 were calculated, in a supercell of 48 atoms whose images lie 10.5 Å apart. There, at one mean-value k-point, away from Γ, VASP relaxed 43 defect structures with PBEsol, and then, with r²SCAN+rVV10, the best at each charge that the defect held. A relaxation stops, often at its first step in the second functional, once it is predicted to gain under 4 meV more in the first or 8 meV in the second, and that gain is counted. One that runs out of steps may have up to 50 meV left. The size correction (after Kumagai and Oba) uses a static permittivity of 8.8.", "At a charge of 0 or above, the vacancy's holes can bond the anions around it in many ways. So further starting structures brought those anions together, or moved one towards the empty site. The most promising new structures, if any, were also relaxed in r²SCAN+rVV10, and count where it finds them clearly lower. A still lower one isn't ruled out.", "The remaining notes are on the crystal's structure and ground state.", "The gap in r²SCAN+rVV10 is typically 20 to 30% too narrow, by our tests."], "caution": "Some of these results are doubtful; see the notes after them.", "values": {"host_band_gap_eV": 2.04, "stable_charges": [2, 0, -2], "further_charges_may_be_stable": true, "transition_levels": [{"charges": "+2/0", "above_valence_band_eV": 0.64, "below_conduction_band_eV": 1.4}, {"charges": "0/-2", "above_valence_band_eV": 0.96, "below_conduction_band_eV": 1.07}]}, "structure": {"cell": {"a": 6.057}, "sites": [["Mg", "1a", 0, 0, 0], ["Cd", "3c", 0, 0.5, 0.5], ["Se", "4e", 0.2446, 0.2446, 0.2446]], "relaxed_in": "r²SCAN+rVV10", "starting_structure": "a calculated one from the Open Quantum Materials Database"}, "ground_state": {"method": "r²SCAN+rVV10", "program": "our DFT code", "energy_above_hull_meV_per_atom": 8, "magnetic_order": "none"}, "notes_on_the_results": {"notes": ["VASP then ran HSE06 on seven of the defect's structures and on the perfect cell, with the atoms held. Those are the states that were stable in r²SCAN or might become so, and the hybrid hasn't tested any other charge. The valence-band top is the perfect cell's highest level, moved by r²SCAN's step from its k-point to the true top, and the gap of 2.0 eV is HSE06's by our DFT code.", "As the Fermi level rises through the gap, the defect's charge goes from +2 to 0, then −2. (+2/0) lies 0.64 eV above the valence-band top and 1.40 eV below the conduction-band bottom. It takes more than one electron at once (negative U), and there the charge +1 lies 0.46 eV higher. (0/−2) lies 0.96 eV above the valence-band top and 1.07 eV below the conduction-band bottom. It takes more than one electron at once, but there the charge −1 lies 0.03 eV higher, so near that a negative U isn't shown.", "Counting from the valence-band top, the study from r²SCAN+rVV10's energies, in the same gap, has (+2/−1) unsettled at 0.45 eV; (−1/−2) at 1.23 eV. That study's energy at a charge of −1 isn't plain r²SCAN's, whose self-interaction tends to spread a carrier. The trapped hole's energy is taken from its orbital, as calculated in the same structure without that carrier.", "At a charge of −2, its 4 nearest Se (at first 2.64 Å away) move about 0.25 Å inwards. At a charge of 0, its 4 nearest Se (at first 2.64 Å away) move by 0.3 to 0.7 Å inwards, and two Se have formed a bond of 2.42 Å. At a charge of +2, one Se atom nearby moves 3.3 Å, into the empty site, and then has 3 Se at 2.55 to 2.62 Å.", "With self-interaction taken out, the study in r²SCAN traps a hole 1.23 eV from the valence-band top, at a charge of −1. Methods can differ by half an eV or more on such a carrier, even on one structure.", "At a charge of +2 it has in effect become Se on Cd's site beside a vacancy of Se. No barrier to that change was calculated, so a plain vacancy may persist, with other levels. Only the nearest neighbours are listed, so longer bonds may be left out."]}, "run_times": {"this_property": ["Our DFT code, r²SCAN single point, 2 runs (8 atoms): 5 s (54 k-points) and 8 s (256 k-points) on 4 vCPUs.", "Our DFT code, r²SCAN single point with band energies, 3 runs (8 atoms): from 3 s (54 k-points, bands at 2 k-points) to 10 s (5×5×5 k-mesh, bands at 4 k-points) on 4 vCPUs, summing to 23 s.", "Our DFT code, HSE06 single point (8 atoms, 54 k-points): 14 s on 16 vCPUs (AMD EPYC).", "Our DFT code, r²SCAN DFPT Γ-point phonons, permittivity and Born charges with their ground state (8 atoms, 5×5×5 k-mesh, further k-points of its own for the field's response): 40 s on 16 vCPUs (AMD EPYC).", "pydefect, finite-size charge corrections, 56 runs: 2 to 3 s each on 4 vCPUs, summing to 2.2 min.", "Its runs, timed or not, include those on the perfect crystal, and the semilocal search for the defect's structures."]}}